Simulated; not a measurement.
{"formula": "Ca2HfO4", "space_group": "Pbam", "property": "point defect", "of": {"defect": "Hf vacancy"}, "method": {"name": "r²SCAN supercell at one k-point, searched from several starting structures in PBEsol, corrected for its size, and set against HSE06's band edges", "program": "VASP 6.6.1, with our DFT code for the band edges and the permittivity, and pydefect 0.10.1 for the correction", "known_error": "This sort of defect wasn't checked systematically, but donors' levels deeper than 0.1 eV were 0.4 eV from measured ones on average, and anion vacancies' 0.6 eV; formation energies were 0.5 eV off for Schottky and Frenkel pairs, nearly all in halides, and a like calculation of neutral oxygen vacancies was 0.8 eV off."}, "notes": ["Charges from +2 to −4 were calculated, in a supercell of 84 atoms whose images lie 11.3 Å apart. There, at one mean-value k-point, away from Γ, VASP relaxed 62 defect structures with PBEsol, and then, with r²SCAN, the best at each charge that the defect held. A relaxation stops, often at its first step in the second functional, once it is predicted to gain under 4 meV more in the first or 8 meV in the second, and that gain is counted. One that runs out of steps may have up to 50 meV left. The size correction (after Kumagai and Oba) uses a static permittivity of 12 to 23 by axis.", "At a charge of −2 or above, the vacancy's holes can bond the anions around it in many ways. So further starting structures brought those anions together, or moved one towards the empty site. The most promising new structures, if any, were also relaxed in r²SCAN, and count where it finds them clearly lower. A still lower one isn't ruled out.", "Each charge's spin was chosen at a k-point that splits degenerate levels, and in PBEsol unless another came close there, so a higher one may be the true one. Only the nearest neighbours are listed, so longer bonds may be left out.", "The remaining notes are on the crystal's structure and ground state.", "The gap in r²SCAN is typically 20 to 30% too narrow, by our tests."], "caution": "Some of these results are doubtful; see the notes after them.", "values": {"stable_charges": null, "transition_levels": null, "formation_energy_with_fermi_level_at_valence_band_top_eV": null, "formation_energy_with_fermi_level_in_mid_gap_eV": null}, "structure": {"cell": {"a": 5.709, "b": 9.847, "c": 3.263}, "sites": [["Ca", "4g", 0.0668, 0.3195, 0], ["Hf", "2b", 0, 0, 0.5], ["O", "4g", 0.2278, 0.0444, 0], ["O", "4h", 0.1378, 0.8065, 0.5]], "relaxed_in": "r²SCAN", "starting_structure": "a calculated one from the Materials Project"}, "ground_state": {"method": "r²SCAN", "program": "our DFT code", "energy_above_hull_meV_per_atom": 3, "magnetic_order": "none"}, "notes_on_the_results": {"notes": ["The band edges are HSE06's, by our DFT code, 5.5 eV apart. Aligned by the mean electrostatic potential, HSE06's valence-band top lies 0.73 eV below r²SCAN's, and its conduction-band bottom 0.34 eV above r²SCAN's, whose gap is 4.40 eV with the supercell's settings. These values leave out spin–orbit coupling, which hardly changes the ground state's gap. Unless it is said below, a deep level stays put while those edges move, so its depth changes by that edge's shift.", "The defect's levels aren't settled, since at a charge of −3 a run didn't finish or didn't settle.", "The study goes on without counting those runs of the defect, so none of the numbers below is settled. As the Fermi level rises through the gap, the defect's charge goes from +1 to −2, then −3, then −4. (+1/−2) isn't settled: at a charge of −1, a further hole may well be held like the one before it, but this method can't show by how much. Whatever that state's energy, the charges 0 and −2 cross 1.34 eV above the valence-band top and 4.13 eV below the conduction-band bottom. The charge of +1 may not be stable at all, since the state at a charge of −1 may lie lower. (−2/−3) isn't settled: it comes out 1.74 eV above the valence-band top and 3.73 eV below the conduction-band bottom, but would move towards the trapped hole's level by as much as that one is too deep. The crossing (−2/−4) doesn't depend on that, and lies 2.37 eV above the valence-band top. (−3/−4) lies 3.01 eV above the valence-band top and 2.46 eV below the conduction-band bottom: its hole traps itself on a single O (one with 4 Ca neighbours). That comes from the closed shell's own orbital, counted from the band edge, which avoids the self-interaction that spreads such a carrier. This level moves with that edge, so HSE06's shift is no part of its depth.", "At a charge of −4, its 6 nearest O (at first 2.06 to 2.13 Å away) move about 0.4 Å outwards. At a charge of −2, with two unpaired electrons and 79% of the atoms' spin on two O, its 6 nearest O (at first 2.06 to 2.13 Å away) move about 0.35 Å outwards. At a charge of +1, with one unpaired electron and 69% of the atoms' spin on two O, one O atom nearby moves 2.5 Å, into the empty site, and then has 2 O at 1.44 Å. At a charge of −3 the defect has the trapped hole. 86% of its orbital is on one O. The O's 4 bonds to Ca, of 2.22 to 2.25 Å, lengthen by between 0.09 and 0.13 Å.", "Formation energy, not settled: 3.23 eV with the Fermi level in mid-gap (5.67 eV at the valence-band top and −7.43 eV at the conduction-band bottom), under the conditions of growth that favour the defect most, with a chemical potential, counted from the element at 0 K, of −9.63 eV for Hf, in equilibrium with O₂ gas at 1000 K and 1 bar, solid CaO from the Materials Project and solid CaHfO₃ from the Materials Project. Under the conditions that favour it least, it costs 9.61 eV more. Where the energy is below zero, the defect would form until it had moved the Fermi level. These energies put the crystal 3 meV per atom above its competing phases of other formulas, which is within the functional's error, so it is taken as level with them, which narrows the chemical potentials' range or fixes them.", "At a charge of −3 the defect can capture an electron from the conduction-band bottom, which frees 2.46 eV. Its luminescence isn't settled, since its levels aren't, so these numbers are only for information. The atoms then move, by 2.1 amu^½ Å in mass-weighted distance, and give 0.95 eV to phonons, so the emission peaks at 1.51 eV. Of that relaxation, 0.29 eV is the correction for the cell's size, mostly for the ions' polarisation beyond it. The motion and its forces are only those within the cell. By the forces that set off that motion, the phonons' mean energy is 52 meV, and so the Huang–Rhys factor is 18. That makes the band 0.52 eV wide at half its height in the cold, and 0.60 eV at 300 K. The two states' parabolas cross 0.59 eV up, which is the classical barrier to capture without light. Any error in HSE06's gap passes into these energies.", "These further numbers aren't settled. States at a charge of +2 and −1 aren't counted, since this method can't put a further, loosely held hole on the same footing as the trapped first one. If they are counted, then by r²SCAN's own states, at +2, +1, 0, −1, −2 and −4, without the trapped one, (+2/+1) lies 0.27 eV above the valence-band top, (+1/−1) lies 1.33 eV above the valence-band top and (−1/−2) lies 1.36 eV above the valence-band top.", "The remaining notes are on the crystal's structure and ground state.", "Learned potentials relaxed some other structures of this formula and put them higher, and DFT didn't calculate them, so one may still be lower."]}, "run_times": {"this_property": ["Our DFT code, r²SCAN single point (14 atoms, 60 k-points): 6 s on 4 vCPUs (AMD EPYC).", "Our DFT code, HSE06 single point with band energies (14 atoms, 30 k-points, bands at 2 k-points): 39 s on 16 vCPUs (AMD EPYC).", "Our DFT code, r²SCAN single point with band energies (14 atoms, 135 k-points, bands at 4 k-points): 11 s on 4 vCPUs (AMD EPYC).", "Our DFT code, r²SCAN DFPT Γ-point phonons, permittivity and Born charges with their ground state (14 atoms, 60 k-points, further k-points of its own for the field's response): 1.9 min on 4 vCPUs (Intel Xeon 6975P-C).", "pydefect, finite-size charge corrections, 58 runs: 2 to 4 s each on 4 vCPUs, summing to 2.6 min.", "Its runs, timed or not, include those on the perfect crystal, and any on an element, but not those behind its hull of competing phases."]}}